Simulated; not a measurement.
{"material": "amorphous Ge₅₀Sb₁₉S₃₁", "family": "selector and phase-change alloys", "design": {"base": "Ge", "second": "Sb", "second_percent": 19, "third": "S", "third_percent": 31, "fourth": null, "fourth_percent": 0}, "nominal_atomic_percent": {"Ge": 50.0, "S": 31.0, "Sb": 19.0}, "method": "A learned potential (a NEP) cooled 6 melts of about 100 atoms (starting temperature 1200 K) at 0.7 K/ps, under 0.3 GPa, and another, PET-MAD, annealed them. r²SCAN+rVV10 then relaxed each glass's atoms and volume at 0 K. The melts were cooled under a load, which was chosen to bring six trial glasses near their measured densities. So fast a quench leaves more disorder than a real glass has, and the composition may really crystallise or unmix. The cells were relaxed in r²SCAN+rVV10 at one k-point, without spin, first by VASP and then more tightly by our DFT code, which moved a cell's atoms by up to 0.21 Å. The density, the neighbours, the spectrum and HSE06's levels are our DFT code's, of the cells as it left them. The moduli, the formation energy and any dielectric constant are VASP's, of the cells as VASP had left them. A cell counts as relaxed if no force is over 0.15 eV/Å. A learned potential proposes how the ions follow a strain or a field, and directions in which it slides are pinned. That can leave one cell's modulus a fifth too high. The moduli are Voigt's averages, an upper bound. Neighbours are counted within 0.4 Å of the sum of their covalent radii but not across four-membered rings, and their means are over the atoms. The mean bond length averages each kind of bond's median. The formation energy is from the elements' crystals and molecules, whose runs had their own cutoff and k-meshes, with no correction. The electrons' responses are plain r²SCAN's. The spectrum is our DFT code's, of independent electrons on a 2×2×2 mesh, with the empty bands raised by HSE06's shift. Tauc's line is fitted where α is 100,000 to 400,000 per cm. The index is at 1550 nm, from that spectrum alone. The index leaves out the defects' absorption, below the Tauc gap or under 0.25 eV in r²SCAN. A nearly gapless cell's index can be a fifth from the others'. In plain r²SCAN the mean gap of the cells is 0.42 eV at Γ, but 0.18 eV on the spectrum's mesh, so a gap at Γ can overstate a cell's band gap.", "check_against_measurements": {"summary": "Against measurements on chalcogenide films and glasses, this method's mean error, and its root-mean-square error in a change, were: density 3% low and 4% (32 cases, and 1 with no value); Young's modulus 14% low and 20% (32 cases); index 7% high and 11% (18 cases); dielectric constant κ 4% high and 24% (8 cases, and 2 with no value); Tauc gap 22% low and 29% (27 cases). Over amorphous materials of all sorts, they were 1% high and 2% for 50 bond lengths, and 1% high and 13% for 53 coordination numbers. Between like materials the Tauc gap did no better than predicting no change. There were too few cases to judge dielectric constant κ. No formation energy or thermal conductivity was compared. The check didn't have our DFT code's relaxation, spectra and levels, so the errors with those are untested.", "properties": {"density": {"bar": "met", "least_change_taken_as_resolved": "10%"}, "Young's modulus": {"bar": "missed, with an error in a change of 20%, against a bar of 13% and 44% for predicting no change", "least_change_taken_as_resolved": "22%"}, "refractive index": {"bar": "missed, with an error in a change of 11%, against a bar of 3.5% and 22% for predicting no change", "least_change_taken_as_resolved": "13%"}, "mean bond length": {"bar": "missed, with an error in a change of 2.7% among films, against a bar of 2% and 22% for predicting no change", "least_change_taken_as_resolved": "4%"}, "mean coordination number": {"bar": "missed, with an error in a change of 13% (15% among films), against a bar of 10% and 69% for predicting no change", "least_change_taken_as_resolved": "17%"}}, "failed": {"Tauc gap, between like materials": "an error in a change of 29%, against a bar of 9% and 24% for predicting no change"}}, "density_g_per_cm3": {"mean": 4.597, "standard_error": 0.02, "cells": 6}, "youngs_modulus_gpa": null, "refractive_index": {"mean": 4.221, "standard_error": 0.076, "cells": 6}, "tauc_gap_ev": {"mean": 0.455, "standard_error": 0.062, "cells": 6}, "mean_coordination": {"mean": 3.197, "standard_error": 0.019, "cells": 6}, "mean_bond_length_angstrom": {"mean": 2.486, "standard_error": 0.003, "cells": 6}, "formation_energy_ev_per_atom": {"mean": -0.027, "standard_error": 0.003, "cells": 6}, "reuss_lower_bound_on_youngs_modulus_gpa": null, "neighbours": {"Ge": {"Ge": {"number": 1.793, "median_distance_angstrom": 2.494}, "S": {"number": 1.273, "median_distance_angstrom": 2.297}, "Sb": {"number": 0.717, "median_distance_angstrom": 2.701}}, "S": {"Ge": {"number": 2.054, "median_distance_angstrom": 2.297}, "Sb": {"number": 0.21, "median_distance_angstrom": 2.525}}, "Sb": {"Ge": {"number": 1.886, "median_distance_angstrom": 2.701}, "S": {"number": 0.342, "median_distance_angstrom": 2.525}, "Sb": {"number": 0.947, "median_distance_angstrom": 2.895}}}, "spectrum": {"note": "Near and below the gap it includes the defect states that so fast a quench leaves. There one cell's transition can dominate, and so coarse a mesh can exaggerate it. Points that those lowest transitions dominate are left out.", "photon_energy_ev": [1.0, 1.5, 2.0, 2.5, 3.0, 3.5], "epsilon_2": [7.245, 9.131, 11.145, 12.675, 13.485, 13.865]}, "each_cells_hse06_gap_between_levels_at_gamma_ev": [0.573, 0.507, 0.711, 0.612, 0.845, 0.466], "hse06_shift_of_the_spectrum_ev": 0.279, "each_cells_refractive_index": [4.386, 4.079, 3.953, 4.371, 4.356, 4.26], "notes_on_the_results": {"why_null": "Values of youngs_modulus_gpa and reuss_lower_bound_on_youngs_modulus_gpa that aren't known to be sound are left out.", "remarks": ["Cell 1 gave no response to a field. The electrons didn't reach self-consistency.", "Cell 2 gave no response to a field. As VASP had left it, its gap in r²SCAN is under 0.25 eV, which is too narrow for a finite field.", "Cell 3 gave no response to a field. As VASP had left it, its Born charges missed their sum rule by over 0.1 e an atom, as a stalled run's can, and it is left out.", "Cell 4 gave no response to a field. As VASP had left it, its gap in r²SCAN is under 0.25 eV on the spectrum's finer mesh, which is too narrow for a finite field, and its response is left out.", "HSE06's highest filled and lowest empty levels at Γ may be a defect's.", "HSE06's shift is how much further apart it puts the six levels on each side of the gap, on average, than r²SCAN does.", "Tauc's line is fitted to the cells' mean r²SCAN spectrum of independent electrons, raised by HSE06's shift, where α is 100,000 to 400,000 cm⁻¹.", "The cells that have a spectrum have a mean density of 4.597 g/cm³.", "These cells' mean spectrum absorbs at the index's wavelength (α is about 60,000 cm⁻¹), so that figure is the real part."]}, "run_times": ["melt and quench on a learned NEP in LAMMPS, and an anneal on PET-MAD-S 1.6, 6 runs (96 to 104 atoms): 852 to 1,157 s each on 4 vCPUs (AMD EPYC, Intel Xeon).", "r²SCAN+rVV10 relaxation in our DFT code, 6 runs (96 to 104 atoms): 53 to 217 s each on 8 vCPUs (AMD EPYC, Intel Xeon).", "r²SCAN optical spectrum and HSE06 levels in our DFT code, 6 runs (96 to 104 atoms): 76 to 113 s each on 16 vCPUs (AMD EPYC)."]}